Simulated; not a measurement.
{"formula": "C14H14FeO7", "space_group": "P2_1", "property": "relaxed structure and formation energy", "method": {"name": "r²SCAN+rVV10", "program": "dft", "known_error": "On molecular and organic crystals with hydrogen in our tests, none with a Hubbard U, it put 14 formation energies 0.1 eV per atom below their measured enthalpies, and made volumes 5% too small, on average. Its competing phases and elements may have used any of our builds. Put on one zero, their energies agreed within 0.13 meV per atom in nine of ten, but about one magnetic run in fifty ended in another state."}, "notes": ["The hull is built from a list of measured and predicted phases of these elements, in the same method. Most of those were relaxed by a learned potential and then loosely by DFT, which in a few left the potential's cell as it was.", "In our tests the cohesive energies of 22 transition metals missed by 0.4 eV per atom on average, and a compound carries its elements' errors in proportion.", "The formation energy leaves out zero-point energy, which matters with so much hydrogen.", "The cohesive energy is relative to free atoms, and not to free molecules.", "An organic compound can lie far above the hull and still keep, since its bonds change only over high barriers.", "The groups are judged by their atoms' distances, and leave out bonds to metals.", "A label such as H1 counts that element's sites, in the structure's order.", "Our list of phases has no other structure of this formula, so none was compared.", "In a crystal of molecules, the gap in r²SCAN+rVV10 was typically 35 to 45% narrower than by G₀W₀ in our tests."], "structure": {"cell": {"a": 9.948, "b": 7.056, "c": 10.472, "beta": 110.22}, "sites": [["Fe", "2a", 0.1367, 0.0055, 0.3119], ["H", "2a", 0.2198, 0.1157, 0.0943], ["H", "2a", 0.1861, 0.7735, 0.0506], ["H", "2a", 0.2063, 0.5205, 0.6916], ["H", "2a", 0.2127, 0.5673, 0.2323], ["H", "2a", 0.2886, 0.7146, 0.801], ["H", "2a", 0.288, 0.4644, 0.0372], ["H", "2a", 0.3221, 0.0005, 0.7496], ["H", "2a", 0.3299, 0.2421, 0.7101], ["H", "2a", 0.3408, 0.1722, 0.8773], ["H", "2a", 0.3678, 0.2354, 0.328], ["H", "2a", 0.3959, 0.543, 0.7541], ["H", "2a", 0.4019, 1.0098, 0.5239], ["H", "2a", 0.4442, 0.3278, 0.1157], ["H", "2a", 0.4361, 0.4795, 0.9795], ["C", "2a", 0.0016, 0.8576, 0.2063], ["C", "2a", 0.0544, 0.2231, 0.2483], ["C", "2a", 0.088, 0.0332, 0.4592], ["C", "2a", 0.2527, 0.0163, 0.1785], ["C", "2a", 0.2753, 0.8167, 0.1414], ["C", "2a", 0.2815, 0.65, 0.4931], ["C", "2a", 0.2862, 0.781, 0.3842], ["C", "2a", 0.2934, 0.6794, 0.2604], ["C", "2a", 0.295, 0.6209, 0.7207], ["C", "2a", 0.3343, 0.0884, 0.3098], ["C", "2a", 0.3511, 0.9643, 0.4195], ["C", "2a", 0.3705, 0.1358, 0.7896], ["C", "2a", 0.4047, 0.4645, 0.0688], ["C", "2a", 0.4691, 0.623, 0.1694], ["O", "2a", -0.0024, 0.3603, 0.2], ["O", "2a", 0.0502, 0.0597, 0.5494], ["O", "2a", 0.0854, 0.2637, 0.867], ["O", "2a", 0.2752, 0.4787, 0.4822], ["O", "2a", 0.2877, 0.7412, 0.608], ["O", "2a", 0.4072, 0.8015, 0.1152], ["O", "2a", 0.4327, 0.5987, 0.2886]], "relaxed_in": "r²SCAN+rVV10", "before_relaxation": {"source": "a measured one from the Crystallography Open Database", "space_group": "P2_1", "cell": {"a": 10.171, "b": 7.217, "c": 10.632, "beta": 110.43}, "sites": [["Fe", "2a", 0.1413, 0, 0.3094], ["H", "2a", 0.189, 0.0896, 0.1148], ["H", "2a", 0.1962, 0.7764, 0.0601], ["H", "2a", 0.2189, 0.535, 0.6838], ["H", "2a", 0.2217, 0.5834, 0.2307], ["H", "2a", 0.2843, 0.7013, 0.7861], ["H", "2a", 0.3012, 0.4813, 0.0363], ["H", "2a", 0.334, 0.017, 0.755], ["H", "2a", 0.34, 0.2314, 0.7189], ["H", "2a", 0.3503, 0.172, 0.8671], ["H", "2a", 0.3752, 0.2041, 0.3207], ["H", "2a", 0.3855, 0.5591, 0.7483], ["H", "2a", 0.4023, 0.9942, 0.5073], ["H", "2a", 0.431, 0.3505, 0.1149], ["H", "2a", 0.4381, 0.4795, 0.995], ["C", "2a", 0.0047, 0.8521, 0.2051], ["C", "2a", 0.0584, 0.2177, 0.2461], ["C", "2a", 0.0933, 0.0246, 0.4584], ["C", "2a", 0.2556, 0.0124, 0.178], ["C", "2a", 0.2765, 0.8164, 0.141], ["C", "2a", 0.2818, 0.6525, 0.4881], ["C", "2a", 0.2873, 0.7821, 0.3809], ["C", "2a", 0.2951, 0.6823, 0.2587], ["C", "2a", 0.2957, 0.625, 0.7143], ["C", "2a", 0.3357, 0.0832, 0.3081], ["C", "2a", 0.352, 0.9605, 0.4169], ["C", "2a", 0.3755, 0.1375, 0.7892], ["C", "2a", 0.4037, 0.4704, 0.0701], ["C", "2a", 0.4668, 0.6255, 0.1694], ["O", "2a", 0.0049, 0.3517, 0.1993], ["O", "2a", 0.0583, 0.0484, 0.5468], ["O", "2a", 0.0815, 0.2609, 0.864], ["O", "2a", 0.2699, 0.4865, 0.4759], ["O", "2a", 0.2933, 0.7423, 0.6033], ["O", "2a", 0.4069, 0.8014, 0.1164], ["O", "2a", 0.4313, 0.6017, 0.2869]]}}, "values": {"formation_energy_eV_per_atom": -0.379, "energy_above_hull_meV_per_atom": 257, "cohesive_energy_eV_per_atom": 4.98, "band_gap_eV": 3.52, "gap_is_direct": true, "least_direct_gap_eV": 3.52, "density_g_per_cm3": 1.69, "volume_Å3_per_atom": 9.58, "magnetic_order": "none", "covalent_groups_of_non_metals_per_formula_unit": {"C11H14O4": 1, "CO": 3}, "dimensions_of_bonding": 0, "is_polar": true, "nearest_neighbours_Å": {"H–C": 1.08, "C–O": 1.15, "C–C": 1.41, "Fe–C": 1.76}, "neighbours": {"Fe": "7 C (3 at 1.76 to 1.78 and 4 at 2.06 to 2.12 Å)", "H1, H2, H3, H4, H5, H6, H7, H8, H9, H10, H11, H12, H13 and H14": "1 C at 1.08 to 1.10 Å", "C1, C2 and C3": "1 O at 1.15 Å and 1 Fe at 1.76 to 1.78 Å (O–C–Fe 176 to 177°)", "C4, C10 and C11": "1 H at 1.08 to 1.09 Å, 2 C at 1.41 to 1.50 Å (C–C–C 116 to 120°) and 1 Fe at 2.06 to 2.10 Å", "C5 and C8": "1 H at 1.09 to 1.10 Å, 1 O at 1.43 Å and 2 C at 1.50 to 1.54 Å", "C6": "2 O at 1.21 and 1.35 Å (123° apart) and 1 C at 1.48 Å", "C7": "3 C (1 at 1.44, 1 at 1.48 and 1 at 1.50 Å) and 1 Fe at 2.12 Å", "C9": "3 H at 1.09 Å and 1 O at 1.44 Å", "C12 and C13": "3 H at 1.09 Å and 1 C at 1.50 to 1.52 Å", "C14": "2 O at 1.43 Å and 2 C at 1.50 and 1.52 Å", "O1, O2, O3 and O4": "1 C at 1.15 to 1.21 Å", "O5, O6 and O7": "2 C at 1.35 to 1.44 Å (107 to 115° apart)"}, "lowest_mixture_of_other_formulas": [{"formula": "H2O", "space_group": "R-3", "share_of_atoms": 0.472, "formation_energy_eV_per_atom": -1.067, "structure_is_from": "the Materials Project"}, {"formula": "C", "share_of_atoms": 0.37}, {"formula": "CH4", "space_group": "I-43m", "share_of_atoms": 0.093, "formation_energy_eV_per_atom": -0.258, "structure_is_from": "the Materials Project"}, {"formula": "Fe3O4", "space_group": "Fd-3m", "share_of_atoms": 0.065, "formation_energy_eV_per_atom": -1.677, "structure_is_from": "the Materials Project"}], "energy_above_that_mixture_meV_per_atom": 257}, "measured": ["Measured at 150 K: a = 10.171 Å, b = 7.217 Å, c = 10.632 Å and β = 110.43° (Chem.Commun., 2011; COD 7105739). The relaxed volume is 5.7% smaller. In the measured cell, the relaxed fractional coordinates put every atom but H within 0.12 Å of its measured place, and every H within 0.48 Å. A measured place of H is often rough, above all where it was found with X-rays, which hardly see H and put it too near the atom that it is bonded to."], "notes_on_the_results": {"notes": ["DFT reaches this structure both by itself and after a learned potential has taken the relaxation's first steps. No distortion of lower symmetry was looked for, except any that an order of spins or orbitals brings, so the crystal may be unstable against one.", "Its volume ends 6% smaller than in the measured structure from which it began. The calculation leaves out thermal and zero-point expansion.", "The strongest bonds, judged by their lengths, form separate FeH₁₄C₁₄O₇ groups, and the shortest contact between those is H–H at 2.14 Å. Between atoms other than H it is O–O at 2.98 Å.", "The formation energy is relative to ferromagnetic bcc Fe, H₂ molecules, graphite and O₂ molecules.", "No moments survive from a start with parallel spins.", "The band gap is direct, at the zone-boundary point k = (0, 0.5, 0.5). The valence bands are as high at a point near k = (0.06, 0.39, 0.33), to within 0.01 eV. The conduction bands are as low at the zone-boundary point k = (0, 0.5, 0), to within 0.01 eV. Here k is in the reciprocal axes of the conventional cell."]}, "run_times": {"relaxation_and_ground_state": ["The learned potential PET-OMat, first guess at the structure, which DFT may not use (72 atoms): 29 s on 4 vCPUs (AMD EPYC).", "r²SCAN+rVV10 single point, 2 runs (72 atoms, 18 k-points, spin-polarised): 21 to 29 s each on 16 vCPUs.", "r²SCAN+rVV10 relaxation, 4 runs (72 atoms): from 23 s (18 k-points, 2 steps) to 36 s (18 k-points, 14 steps) on 16 vCPUs, summing to 2.0 min.", "r²SCAN+rVV10 single point with band energies, 2 runs (72 atoms, 18 k-points): 35 s (bands at 36 k-points) and 43 s (bands at 52 k-points) on 16 vCPUs (Intel Xeon).", "Together these used 69 vCPU-minutes."]}}